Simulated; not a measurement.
{"formula": "Ag2ZnSiTe4", "space_group": "I-42m", "property": "shifts of the vibrations at Γ with pressure", "method": {"name": "harmonic modes at Γ, from force constants by displacements in r²SCAN+rVV10, in cells with 2% less and more volume, with the shape and atoms relaxed", "program": "The DFT code, with our own scripts for the modes and their slopes", "known_error": "In our tests on 14 insulators without moments, half of 62 measured slopes, all under 10 cm⁻¹ per GPa, were met within 0.4, and nine in ten within 1.1."}, "notes": ["A Grüneisen parameter is −d ln ν/d ln V, and a slope is that times the frequency over the bulk modulus, both at zero pressure and 0 K.", "Under 50 cm⁻¹ neither a Grüneisen parameter nor a slope counts as a value, since a small error in the forces can change them much.", "In our tests, two codes' Grüneisen parameters differed by up to 0.15 for lines above 170 cm⁻¹, and mostly by up to 0.4 for those from 90 to 150, and none under 90 was compared. For a line near 90 cm⁻¹ that pressure softens fast, they were −5.9 and −4.4.", "Polar modes are taken at their transverse frequencies.", "The values leave out spin–orbit coupling.", "The remaining notes are on the crystal's structure and ground state.", "The ground state's two gaps alone don't show whether spin–orbit coupling has inverted the bands.", "r²SCAN+rVV10 puts Cu's and Ag's filled d levels too high, so such a compound's gap is typically 0.6 to 1.1 eV too narrow, and can close.", "With spin–orbit coupling a gap in r²SCAN+rVV10 is usually too narrow, unless the bands are inverted, so it needn't be nearer the real one than the gap without."], "values": {"highest_mode_slope_cm-1_per_GPa": 7.2, "highest_mode_gruneisen_parameter": 1.03, "least_gruneisen_parameter_of_modes_from_50_cm-1": -0.5, "modes": [{"frequency_cm-1": 34, "symmetry": "E", "allowed_in": "Raman and infrared", "gruneisen_parameter": null, "slope_cm-1_per_GPa": null, "kinetic_energy_and_motion": "Te 48%, Ag 32%, Zn 18%"}, {"frequency_cm-1": 41, "symmetry": "B1", "allowed_in": "Raman", "gruneisen_parameter": null, "slope_cm-1_per_GPa": null, "kinetic_energy_and_motion": "Ag 65%, Te 35%"}, {"frequency_cm-1": 58, "symmetry": "E", "allowed_in": "Raman and infrared", "gruneisen_parameter": -0.3, "slope_cm-1_per_GPa": -0.3, "kinetic_energy_and_motion": "Ag 62%, Te 35%"}, {"frequency_cm-1": 75, "symmetry": "B2", "allowed_in": "Raman and infrared", "gruneisen_parameter": -0.5, "slope_cm-1_per_GPa": -0.7, "kinetic_energy_and_motion": "Te 58%, Zn 34%"}, {"frequency_cm-1": 124, "symmetry": "E", "allowed_in": "Raman and infrared", "gruneisen_parameter": 1.9, "slope_cm-1_per_GPa": 4.8, "kinetic_energy_and_motion": "Te 40%, Ag 40%, Zn 19%"}, {"frequency_cm-1": 125, "symmetry": "B2", "allowed_in": "Raman and infrared", "gruneisen_parameter": 2.4, "slope_cm-1_per_GPa": 6.0, "kinetic_energy_and_motion": "Ag 72%, Te 25%"}, {"frequency_cm-1": 126, "symmetry": "A2", "allowed_in": "neither Raman nor infrared", "gruneisen_parameter": 1.6, "slope_cm-1_per_GPa": 4.0, "kinetic_energy_and_motion": "Te 100%"}, {"frequency_cm-1": 131, "symmetry": "A1", "allowed_in": "Raman", "gruneisen_parameter": 1.5, "slope_cm-1_per_GPa": 3.9, "kinetic_energy_and_motion": "Te 100%"}, {"frequency_cm-1": 138, "symmetry": "E", "allowed_in": "Raman and infrared", "gruneisen_parameter": 1.9, "slope_cm-1_per_GPa": 5.2, "kinetic_energy_and_motion": "Te 62%, Ag 37%"}, {"frequency_cm-1": 149, "symmetry": "A1", "allowed_in": "Raman", "gruneisen_parameter": 1.4, "slope_cm-1_per_GPa": 4.0, "kinetic_energy_and_motion": "Te 100%"}, {"frequency_cm-1": 157, "symmetry": "E", "allowed_in": "Raman and infrared", "gruneisen_parameter": 2.5, "slope_cm-1_per_GPa": 8.0, "kinetic_energy_and_motion": "Zn 54%, Te 43%; stretches Zn–Te"}, {"frequency_cm-1": 168, "symmetry": "B1", "allowed_in": "Raman", "gruneisen_parameter": 1.9, "slope_cm-1_per_GPa": 6.5, "kinetic_energy_and_motion": "Te 65%, Ag 35%"}, {"frequency_cm-1": 170, "symmetry": "B2", "allowed_in": "Raman and infrared", "gruneisen_parameter": 2.18, "slope_cm-1_per_GPa": 7.4, "kinetic_energy_and_motion": "Zn 54%, Te 45%; stretches Zn–Te"}, {"frequency_cm-1": 321, "symmetry": "E", "allowed_in": "Raman and infrared", "gruneisen_parameter": 1.11, "slope_cm-1_per_GPa": 7.1, "kinetic_energy_and_motion": "Si 89%; stretches Si–Te"}, {"frequency_cm-1": 348, "symmetry": "B2", "allowed_in": "Raman and infrared", "gruneisen_parameter": 1.03, "slope_cm-1_per_GPa": 7.2, "kinetic_energy_and_motion": "Si 88%; stretches Si–Te"}], "bulk_modulus_GPa": 50, "percent_change_of_axes_for_1_percent_of_volume": {"a": 0.37, "c": 0.26}}, "structure": {"cell": {"a": 6.047, "c": 12.875}, "sites": [["Ag", "4d", 0, 0.5, 0.25], ["Zn", "2a", 0, 0, 0], ["Si", "2b", 0, 0, 0.5], ["Te", "8i", 0.2402, 0.2402, 0.3837]], "relaxed_in": "r²SCAN+rVV10", "starting_structure": "a guess, made by putting other elements into a structure that a learned potential had relaxed, and scaling its cell"}, "ground_state": {"method": "r²SCAN+rVV10", "program": "dft", "energy_above_hull_meV_per_atom": 34, "magnetic_order": "none"}, "notes_on_the_results": {"notes": ["A separate calculation of its harmonic spectrum, by frozen waves, found no imaginary mode at its own wavevectors."]}, "run_times": {"this_property": ["r²SCAN+rVV10 relaxation in a fixed cell, 5 runs (8 atoms, 144 k-points): from 8 s (2 steps) to 14 s (3 steps) on 16 vCPUs (AMD EPYC), summing to 53 s.", "r²SCAN+rVV10 finite-difference Γ-point phonons with their ground state, 4 runs (8 atoms): from 2.1 min to 5.7 min (both of those: 600 k-points) on 16 vCPUs, summing to 12 min.", "Together these used 3.5 vCPU-hours."]}}